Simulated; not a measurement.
{"formula": "KNiGa2(PO4)3·2H2O", "space_group": "C2/c", "property": "surface energy and band edges", "of": {"face": "(0 0 1)", "termination": "H (out of OH), with half a plane of H at 0.41 Å, O at 0.49 Å, O (out of OH) at 0.75 Å and Ga at 0.97 Å beneath it as cut"}, "method": {"name": "r²SCAN+U (U = 2.4 eV on Ni) on a slab", "program": "dft"}, "notes": ["The cut isn't flat, but goes round some atoms.", "With a U, the d or f electrons at a face may have several states, and no other was sought.", "The slab is bare and stoichiometric. A learned potential (PET-OMat) chose its cut and starting positions, from which r²SCAN+U relaxed it, with its middle held.", "The remaining notes are on the crystal's structure and ground state.", "In our tests on oxides of divalent Mn or Ni, the gap in r²SCAN with a U was mostly too narrow, by up to 1.8 eV.", "r²SCAN+U can choose the wrong magnetic order, or give one to a crystal that really has none."], "caution": "Some of these results are doubtful; see the notes after them.", "structure": {"cell": {"a": 13.237, "b": 10.138, "c": 8.839, "beta": 107.56}, "sites": [["K", "4e", 0, 0.1356, 0.25], ["Ni", "4e", 0, 0.7748, 0.25], ["Ga", "8f", 0.172, 0.4248, 0.5687], ["H", "8f", 0.1403, 0.2763, 0.0462], ["H", "8f", 0.1436, 0.128, 0.9975], ["P", "4e", 0, 0.5014, 0.25], ["P", "8f", 0.2095, 0.1265, 0.6806], ["O", "8f", 0.0576, 0.4086, 0.3852], ["O", "8f", 0.0737, 0.4007, 0.7004], ["O", "8f", 0.099, 0.1005, 0.6905], ["O", "8f", 0.0966, 0.2037, 0.9878], ["O", "8f", 0.2049, 0.4098, 0.1606], ["O", "8f", 0.2243, 0.0426, 0.5433], ["O", "8f", 0.2372, 0.2716, 0.6591]], "relaxed_in": "r²SCAN+U (U = 2.4 eV on Ni)", "starting_structure": "a measured one from the Crystallography Open Database", "slab": {"atoms": 150, "thickness_A": 25.3, "surface_cell": {"a": 8.34, "b": 8.34, "gamma": 105.1}}}, "values": {"surface_energy_J_per_m2": null, "ionisation_energy_eV": null, "electron_affinity_eV": null}, "ground_state": {"method": "r²SCAN+U", "program": "dft", "energy_above_hull_meV_per_atom": 0, "magnetic_order": "ferromagnetic", "kind_of_order_is_decided_in_this_method": false}, "notes_on_the_results": {"notes": ["More than 3.5 Å below the face, neighbouring atoms move 0.5 Å against each other as the slab relaxes, so it may no longer be a piece of this crystal. So its figures are unreliable, and none is given as a value.", "The cut breaks 6.0 Ga–O (1.86 to 1.95 Å) and 6.0 K–O (3.04 to 3.43 Å) bonds per nm², besides 6.0 H···O (1.75 to 2.01 Å) hydrogen bonds, for the two new faces together.", "The remaining notes are on the crystal's structure and ground state.", "The magnetic order is undecided, since the lowest states are too close to rank with confidence.", "The gap depends on the order: in r²SCAN+U and on the same k-points, another state, with opposed spins and no net moment, has a gap that is 0.06 eV wider."], "on_the_method": {"known_error": "None applies, since it gives no value."}}, "run_times": {"this_property": ["The learned potential PET-OMat, first guess at the structure, which DFT may not use (50 atoms): 13 s on 4 vCPUs (Intel Xeon).", "The learned potential PET-OMat, screening and relaxations of candidate slabs, 6 runs: from 8 s (at most 96 atoms) to 26 min (at most 200 atoms, 14 faces) on 16 vCPUs, summing to 45 min.", "r²SCAN+U relaxation in a fixed cell, 8 runs (4 k-points, spin-polarised, cell with vacuum): from 57 s (100 atoms, 9 steps) to 5.5 min (150 atoms, 8 steps) on 16 vCPUs, summing to 21 min.", "r²SCAN+U single point, 14 runs (spin-polarised): from 13 s (50 atoms, 3×3×3 k-mesh) to 2.3 min (150 atoms, 9 k-points, cell with vacuum) on 16 vCPUs, summing to 17 min.", "r²SCAN+U single point with band energies, 5 runs (spin-polarised): from 15 s (50 atoms, 12 k-points, bands at 1 k-point) to 8.0 min (150 atoms, 4 k-points, bands at 14 k-points, cell with vacuum) on 16 vCPUs (Intel Xeon), summing to 28 min.", "HSE06 single point with band energies (50 atoms, 12 k-points, bands at 1 k-point, spin-polarised): 96 s on 16 vCPUs (Intel Xeon).", "HSE06 single point, 3 runs (100 atoms, 4 k-points, spin-polarised, cell with vacuum): 5.2 to 12 min each on 16 vCPUs (Intel Xeon), summing to 22 min.", "Together these used 36 vCPU-hours.", "These runs were for 4 cuts of its faces together."]}}